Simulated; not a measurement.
{"formula": "Sc2AuZn", "space_group": "Pmmn", "property": "Bader charges", "method": {"name": "r²SCAN, with Bader's analysis of the density", "program": "our DFT code", "known_error": "In our tests on over 100 crystals, our DFT code's and VASP's mean charges of an element differed by 0.01 e in the median, and by about 0.3 e at most, in perchlorates, where our DFT code's match a calculation with all the electrons."}, "notes": ["A Bader charge is not an oxidation state: in a salt it's usually smaller, and in an alloy it also counts how the atoms share the space.", "Our own script averages the atoms' charges, and gives any maximum of the density on a bond between two like atoms of a non-metal or metalloid to those atoms.", "Electrons between the atoms, as in an electride, count as an atom's unless the density has a maximum there.", "The values leave out spin–orbit coupling."], "values": {"mean_charges_e": {"Sc": 1.55, "Au": -2.14, "Zn": -0.96}, "mean_basin_volumes_Å3": {"Sc": 11.7, "Au": 30.4, "Zn": 21.7}}, "structure": {"origin_choice": 2, "cell": {"a": 4.676, "b": 6.54, "c": 4.928}, "sites": [["Sc", "4e", 0.25, 0.5036, 0.2229], ["Au", "2a", 0.25, 0.25, 0.6819], ["Zn", "2b", 0.25, 0.75, 0.6991]], "relaxed_in": "r²SCAN", "starting_structure": "a calculated one from the Alexandria database"}, "ground_state": {"method": "r²SCAN", "program": "our DFT code", "energy_above_hull_meV_per_atom": 0, "magnetic_order": "none"}, "run_times": {"this_property": ["Our DFT code, r²SCAN single point with Bader charges (8 atoms, 576 k-points): 41 s on 4 vCPUs (Intel Xeon)."]}}